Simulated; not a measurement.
{"formula": "La2Cu4Al5", "space_group": "Fmmm", "property": "optical response and colour of a metal", "method": {"name": "r²SCAN", "program": "dft", "known_error": "In our tests on 21 metals, its reflectance near 633 nm missed the measured one by 4 percentage points in the median, but by 19 to 28 in copper, TiN and AuAl₂, and in an earlier test by 38 in VN."}, "notes": ["The spectrum is that of independent particles, without local fields or spin–orbit coupling. The free electrons' damping isn't calculated, but taken as 0.1 eV. The transitions between bands are smeared by 0.1 eV, and their lifetimes, which would smooth peaks and dips, are left out.", "A reflectance is a flat surface's at normal incidence, and the colour is that of its mirror reflection in daylight. They and ε are means over polarisations. The film is free-standing and has that mean ε, and the sunlight is AM1.5G. The sphere is far smaller than the wavelength, and a value for a range is a mean over photon energy.", "r²SCAN puts the filled d bands of Cu too high, so any transitions from them begin too low, in a true metal by some tenths of an eV. r²SCAN misplaces the f levels of La, so the transitions from or to them are unreliable.", "The lowest plasmon is taken as the first energy at which ε₁ rises through zero with an ε₂ under 2, or under 5 if that zero is sharp. The strongest peak of energy loss can lie far higher. Over 8 eV ε₁ often grazes zero, so the plasmon can be many eV wide, and another zero could have counted. Its energy hasn't been tested against measurement."], "values": {"unscreened_plasma_energy_of_free_electrons_eV": 3.25, "least_unscreened_plasma_energy_over_polarisations_eV": 2.73, "polarisation_of_plasmon_and_onset": "along b", "lowest_plasmon_eV": 13.42, "interband_onset_eV": null, "reflectance_percent": {"450 nm": 57, "550 nm": 59, "633 nm": 59, "650 nm": 59}, "permittivity_at_633_nm": {"ε1": -0.75, "ε2": 26}, "interband_ε2": {"0.5 eV": 48, "0.75 eV": 38, "1 eV": 35, "1.25 eV": 32, "1.5 eV": 28, "2 eV": 26, "3 eV": 14, "5 eV": 8.3}, "plasmonic_quality_−ε1/ε2_at_633_nm": 0.03, "colour_CIELAB": {"L*": 81, "a*": -2, "b*": 1, "C*": 2}, "sunlight_absorbed_by_an_opaque_piece_percent": 41, "daylight_through_a_10_nm_film_percent": 18, "width_of_hyperbolic_range_eV": 0.0, "absorption_of_a_small_sphere_in_water_um2_per_um3": {"400 to 700 nm": 14, "700 to 1350 nm": 4.4}, "mean_interband_ε2_from_800_to_2500_nm": 35}, "structure": {"cell": {"a": 5.362, "b": 9.707, "c": 15.712}, "sites": [["La", "8i", 0, 0, 0.368], ["Cu", "16m", 0, 0.1644, 0.129], ["Al", "4a", 0, 0, 0], ["Al", "8e", 0.25, 0.25, 0], ["Al", "8f", 0.25, 0.25, 0.25]], "relaxed_in": "r²SCAN", "starting_structure": "a calculated one from the Alexandria database"}, "ground_state": {"method": "r²SCAN", "program": "dft", "energy_above_hull_meV_per_atom": 79, "magnetic_order": "none"}, "notes_on_the_results": {"notes": ["The free electrons' plasma energy is 3.25 eV (3.5 along a, 3.5 along b and 2.7 along c). The plasmon is given for light polarised along b, where the crystal conducts best. That polarisation's ε₁ first rises through zero at 0.71 eV, but with an ε₂ of 40 that is too damped to count as a plasmon. The lowest zero that is sharp, or has little loss, is the plasmon at 13.42 eV.", "For light polarised along b, the ε₂ of the transitions between bands is already over 1 at 0.3 eV, the lowest energy that is looked at, so no onset is given. A clear window, in which it stays under 1 just above the plasmon, is looked for only where the plasmon lies under 5 eV.", "At 633 nm, by axis, ε is −5.2 + 28i along a, −0.53 + 24i along b and 3.5 + 28i along c. Depending on the polarisation, it reflects 62% along a, 57% along b and 57% along c, a contrast of 6 points by the unrounded values.", "The absorption of a small sphere of it in water has no strong, clear peak between 0.5 and 5 eV, but rises to 64 μm² per μm³ by 5 eV. The sphere's plasmon needs ε₁ near −3.5 and a small ε₂.", "From 1.38 eV to 2.24 eV, ε₁ is negative for one polarisation and positive for another, and that is the widest of several such stretches. But to count as hyperbolic it has to be larger in size than ε₂ in both, and no such range is 0.05 eV wide. Within that stretch it comes nearest at 1.89 eV, where ε is −5.2 + 30i along a, 0.26 + 24i along b and 5.2 + 29i along c."]}, "run_times": {"this_property": ["r²SCAN single point with independent-particle optics (11 atoms, 324 k-points, 142 bands, k·p interpolation between the k-points): 67 s on 4 vCPUs (AMD EPYC)."]}}